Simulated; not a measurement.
{"formula": "Tl2InAlTe4", "space_group": "C2", "property": "orbital make-up of the electronic states", "method": {"name": "r²SCAN+rVV10, with Löwdin's projections of the states", "program": "our DFT code", "known_error": "In our tests on 61 crystals, our DFT code and VASP agreed within 0.05 eV on a centre and 1 point on a share nine times in ten, but another choice of orbitals often changes a share by 10 to 60% of itself, and typically moves a centre by 0.1 eV, or by 0.3 for an early metal's d and 0.7 for a metal's p."}, "notes": ["Our DFT code projects the states on free atoms' orbitals, made orthogonal by Löwdin's method, and our own script averages over energy, so counts and shares are approximate.", "A shell's centre is the mean energy of the middle 80% of its filled states, over all its element's atoms, and its marks are the means around their 10% and 90% points. Its count includes its share of the bonds, so a formally empty shell has one too.", "Energies are from the valence-band top, and states are counted down to −17 eV. A shell may have gaps between its marks, so its centre is a mean and needn't be a level. Weight in a distant band can pull a mark far out, and the centre too.", "The shares of the highest filled and the lowest empty state are means over any states that are degenerate with them. Those within 0.3 eV can differ, since a flatter band nearby can outweigh that state.", "The rest of the states lies in shells that aren't named, such as most elements' outer s, or in no orbital, as between the atoms.", "These states are calculated without spin–orbit coupling, which would split In 5p, Te 5p and Tl 6p.", "The remaining notes are on the crystal's structure and ground state.", "The gap in r²SCAN+rVV10 is typically 20 to 30% too narrow, by our tests.", "With spin–orbit coupling a gap in r²SCAN+rVV10 is usually too narrow, so it needn't be nearer the real one than the gap without."], "values": {"filled_shells": {"Tl 6s": {"electrons_per_atom": 1.9, "centre_eV": -4.71, "lower_mark_eV": -6.0, "upper_mark_eV": -0.8}, "Tl 6p": {"electrons_per_atom": 1.1, "centre_eV": null, "lower_mark_eV": null, "upper_mark_eV": -1.0}, "In 5s": {"electrons_per_atom": 1.1, "centre_eV": -5.88, "lower_mark_eV": -11.1, "upper_mark_eV": -3.1}, "In 5p": {"electrons_per_atom": 1.7, "centre_eV": null, "lower_mark_eV": null, "upper_mark_eV": -1.2}, "Al 3p": {"electrons_per_atom": 1.8, "centre_eV": null, "lower_mark_eV": null, "upper_mark_eV": -1.5}, "Te 5s": {"electrons_per_atom": 1.7, "centre_eV": -10.83, "lower_mark_eV": -11.6, "upper_mark_eV": -7.3}, "Te 5p": {"electrons_per_atom": 4.4, "centre_eV": -2.15, "lower_mark_eV": -5.2, "upper_mark_eV": -0.6}}, "shares_within_0.3_eV_of_the_valence_band_top_percent": {"Te 5p": 73, "Tl 6s": 18, "Tl 6p": 2, "In 5p": 2, "Al 3p": 1, "Te 5s": 1, "In 5s": 1, "the rest": 2}, "shares_within_0.3_eV_of_the_conduction_band_bottom_percent": {"Te 5p": 27, "In 5s": 25, "Tl 6p": 23, "Te 5s": 6, "In 5p": 6, "Al 3p": 5, "Tl 6s": 1, "the rest": 7}, "shares_of_the_highest_filled_state_percent": {"Te 5p": 79, "Tl 6s": 16, "In 5p": 1, "Al 3p": 1, "In 5s": 1, "the rest": 2}, "shares_of_the_lowest_empty_state_percent": {"Tl 6p": 27, "In 5s": 25, "Te 5p": 24, "Te 5s": 6, "In 5p": 6, "Al 3p": 5, "the rest": 7}}, "structure": {"cell": {"a": 9.662, "b": 10.08, "c": 7.509, "beta": 129.27}, "sites": [["Tl", "2a", 0, 0, 0], ["Tl", "2b", 0, 0.2535, 0.5], ["In", "2a", 0, 0.4201, 0], ["Al", "2b", 0, 0.67, 0.5], ["Te", "4c", 0.1994, 0.5339, 0.4401], ["Te", "4c", 0.2153, 0.774, 0.916]], "relaxed_in": "r²SCAN+rVV10", "starting_structure": "a calculated one from the Alexandria database"}, "ground_state": {"method": "r²SCAN+rVV10", "program": "our DFT code", "energy_above_hull_meV_per_atom": 79, "magnetic_order": "none"}, "notes_on_the_results": {"notes": ["Part of Tl 6p lies far down, among the s bands, which pull its lower mark down to −11.0 eV, and can pull its centre too, which comes out at −3.30 eV, so neither is given as a value.", "Part of In 5p lies far down, among the s bands, which pull its lower mark down to −11.0 eV, and can pull its centre too, which comes out at −4.34 eV, so neither is given as a value.", "Part of Al 3p lies far down, among the s bands, which pull its lower mark down to −11.0 eV, and can pull its centre too, which comes out at −4.75 eV, so neither is given as a value."]}, "run_times": {"this_property": ["Our DFT code, r²SCAN+rVV10 single point with density of states (8 atoms, 80 k-points, 810-point k-mesh for the density of states): 27 s on 16 vCPUs (AMD EPYC)."]}}